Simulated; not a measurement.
{"formula": "C12H13ClN2OS", "space_group": "P-1", "property": "Bader charges", "method": {"name": "r²SCAN+rVV10, with Bader's analysis of the density", "program": "our DFT code", "known_error": "In our tests on over 100 crystals, our DFT code's and VASP's mean charges of an element differed by 0.01 e in the median, and by about 0.3 e at most, in perchlorates, where our DFT code's match a calculation with all the electrons."}, "notes": ["Sites are numbered by element in the order of the structure's list, and are given only where an element's atoms differ by 0.05 e or more.", "A Bader charge is not an oxidation state: in a salt it's usually smaller, and in an alloy it also counts how the atoms share the space.", "Our own script averages the atoms' charges, and gives any maximum of the density on a bond between two like atoms of a non-metal or metalloid to those atoms.", "The remaining notes are on the crystal's structure and ground state.", "In a crystal of molecules, the gap in r²SCAN+rVV10 was typically 35 to 45% narrower than by G₀W₀ in our tests."], "structure": {"cell": {"a": 7.151, "b": 9.858, "c": 9.876, "alpha": 66.52, "beta": 68.83, "gamma": 87.48}, "sites": [["C", "2i", 0.0409, 0.4475, 0.2229], ["C", "2i", 0.0467, 0.6444, 0.8192], ["C", "2i", 0.073, 0.5212, 0.6478], ["C", "2i", 0.0832, 0.9214, 0.3434], ["C", "2i", 0.1176, 0.8993, 0.1917], ["C", "2i", 0.2263, 0.0498, 0.0599], ["C", "2i", 0.2492, 0.7028, 0.7354], ["C", "2i", 0.2723, 0.5846, 0.5576], ["C", "2i", 0.2828, 0.0064, 0.3013], ["C", "2i", 0.3388, 0.7868, 0.7988], ["C", "2i", 0.3596, 0.6733, 0.6035], ["C", "2i", 0.4285, 0.2434, 0.061], ["H", "2i", 0.0221, 0.1282, 0.8173], ["H", "2i", 0.0397, 0.334, 0.0773], ["H", "2i", 0.0065, 0.4467, 0.617], ["H", "2i", 0.0393, 0.0095, 0.6379], ["H", "2i", 0.0485, 0.8178, 0.45], ["H", "2i", 0.1196, 0.1271, 0.0277], ["H", "2i", 0.1968, 0.4964, 0.1546], ["H", "2i", 0.2147, 0.8113, 0.1853], ["H", "2i", 0.2762, 0.0709, 0.3702], ["H", "2i", 0.3325, 0.0438, 0.9514], ["H", "2i", 0.3603, 0.5652, 0.4532], ["H", "2i", 0.4008, 0.9329, 0.3107], ["H", "2i", 0.5197, 0.3969, 0.1248], ["O", "2i", 0.282, 0.9027, 0.8071], ["N", "2i", 0.3323, 0.1074, 0.1329], ["N", "2i", 0.4803, 0.7136, 0.8563], ["S", "2i", 0.4375, 0.3666, 0.8812], ["Cl", "2i", 0.3898, 0.2506, 0.5079]], "relaxed_in": "r²SCAN+rVV10", "starting_structure": "a measured one from the Crystallography Open Database"}, "values": {"mean_charges_e": {"C": 0.24, "H": 0.09, "O": -1.21, "N": -1.27, "S": -0.05, "Cl": -0.24}, "charges_of_unlike_sites_e": {"C1": -0.03, "C2": -0.03, "C3": -0.03, "C4": 0.01, "C5": 0.01, "C6": 0.31, "C7": -0.01, "C8": 0.01, "C9": 0.31, "C10": 1.53, "C11": 0.04, "C12": 0.76, "H1": 0.04, "H2": 0.09, "H3": 0.06, "H4": 0.03, "H5": 0.03, "H6": 0.05, "H7": 0.07, "H8": 0.02, "H9": 0.06, "H10": 0.08, "H11": 0.09, "H12": 0.07, "H13": 0.47}, "mean_basin_volumes_Å3": {"C": 9.3, "H": 6.1, "O": 17.8, "N": 11.6, "S": 30.7, "Cl": 29.9}}, "ground_state": {"method": "r²SCAN+rVV10", "program": "our DFT code", "energy_above_hull_meV_per_atom": 217, "magnetic_order": "none"}, "notes_on_the_results": {"notes": ["The remaining notes are on the crystal's structure and ground state.", "Its volume ends 6% smaller than in the measured structure from which it began. The calculation leaves out thermal and zero-point expansion."]}, "run_times": {"this_property": ["Our DFT code, r²SCAN+rVV10 single point with Bader charges (60 atoms, 80 k-points): 43 s on 16 vCPUs (AMD EPYC)."]}}